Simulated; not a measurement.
{"formula": "BaCuMnS3", "space_group": "Cmcm", "property": "band gap", "method": {"name": "HSE06, without phonons or spin–orbit coupling", "program": "dft", "known_error": "In our tests HSE06 and r²SCAN disagreed on which magnets are half-metals, as on Co₂MnSi and Co₂FeSi, and we have no test of one spin's gap against measurement."}, "notes": ["HSE06 exaggerates a metal's splitting of the spins, and can make a half-metal of one that really has no such gap, or no moments.", "The calculation keeps the crystal's symmetry, so it could miss a gap that needs orbitals or charges to order, or atoms to pair.", "The remaining notes are on the crystal's structure and ground state.", "Without a U, r²SCAN can turn an insulating sulfide or selenide with moments into a metal, as r²SCAN did GaV₄S₈ in our tests, though most such metals had no gap in HSE06 either.", "r²SCAN can give a metal moments that are too large, or that the real one lacks, and can choose the wrong order."], "structure": {"cell": {"a": 3.878, "b": 13.329, "c": 9.568}, "sites": [["Ba", "4c", 0, 0.2534, 0.25], ["Cu", "4c", 0, 0.535, 0.25], ["Mn", "4a", 0, 0, 0], ["S", "4c", 0, 0.9433, 0.25], ["S", "8f", 0, 0.3749, 0.5473]], "relaxed_in": "r²SCAN", "starting_structure": "a calculated one from the Open Quantum Materials Database"}, "values": {"band_gap_eV": 0.0, "gap_of_one_spin_eV": 2.23}, "ground_state": {"method": "r²SCAN", "program": "dft", "energy_above_hull_meV_per_atom": 48, "band_gap_eV": 0.0, "magnetic_order": "ferromagnetic"}, "notes_on_the_results": {"notes": ["It is a half-metal in HSE06: the minority spin has a gap of 2.23 eV, with the Fermi level about 0.2 eV above the gap's lower edge.", "In r²SCAN it isn't a half-metal."]}, "run_times": {"this_property": ["HSE06 single point with band energies (12 atoms, 81 k-points, bands at 13 k-points, spin-polarised): 78 s on 16 vCPUs (AMD EPYC).", "HSE06 single point with band energies (12 atoms, 81 k-points, bands at 13 k-points, spin-polarised): 53 s on 32 vCPUs (AMD EPYC).", "PBEsol+U single point, 2 runs (12 atoms, 12 k-points, spin-polarised): 7 to 8 s each on 4 vCPUs (AMD EPYC).", "PBEsol+U search for the lowest filling of the orbitals (12 atoms, 12 k-points, spin-polarised, light settings): 10 s on 4 vCPUs (AMD EPYC).", "Together these used 51 vCPU-minutes."]}}